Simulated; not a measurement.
{"formula": "CsRbCdSn", "space_group": "P2_1/m", "property": "band gap", "method": {"name": "HSE06, without phonons or spin–orbit coupling, but for the values that name the coupling", "program": "dft", "known_error": "In our tests on 27 semiconductors to which it gave under 1 eV, HSE06 missed the measured gap by 0.2 eV on average."}, "notes": ["HSE06's band edges were sought on its k-mesh, at points where the ground state's bands lie at or near their edges, and where its own levels pointed to a narrower gap. So a place that symmetry doesn't fix is usually taken from those bands, and is only rough.", "The change that spin–orbit coupling makes to the gap is from HSE06 made self-consistent with it.", "Coordinates of k are in the reciprocal axes of the conventional cell."], "values": {"band_gap_eV": 0.58, "gap_type": "indirect", "valence_top_at": "near k = (0.3, 0, −0.54)", "conduction_bottom_at": "Γ", "least_direct_gap_eV": 0.62, "least_direct_gap_at": "Γ", "band_gap_with_spin_orbit_eV": 0.59, "least_direct_gap_with_spin_orbit_eV": 0.62}, "structure": {"cell": {"a": 7.102, "b": 6.832, "c": 7.635, "beta": 106.88}, "sites": [["Cs", "2e", 0.4587, 0.25, 0.82], ["Rb", "2e", 0.8057, 0.25, 0.4934], ["Cd", "2a", 0, 0, 0], ["Sn", "2e", 0.2301, 0.25, 0.2619]], "relaxed_in": "r²SCAN", "starting_structure": "a calculated one from the Open Quantum Materials Database"}, "ground_state": {"method": "r²SCAN", "program": "dft", "energy_above_hull_meV_per_atom": 0, "band_gap_eV": 0.43, "band_gap_with_spin_orbit_eV": 0.44, "magnetic_order": "none"}, "run_times": {"this_property": ["HSE06 single point with band energies, 2 runs (8 atoms): 8 s (12 k-points, bands at 1 k-point) and 21 s (40 k-points, bands at 5 k-points) on 16 vCPUs (AMD EPYC).", "HSE06+SOC single point with band energies (8 atoms, 12 k-points, bands at 1 k-point): 32 s on 16 vCPUs (AMD EPYC).", "Together these used 16 vCPU-minutes."]}}